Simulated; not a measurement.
{"formula": "CrTi3S6", "space_group": "R-3", "property": "relaxed structure and formation energy", "method": {"name": "r²SCAN", "program": "dft", "known_error": "On magnetic metals in our tests, it missed measured formation enthalpies by 0.08 eV per atom and volumes by 2% on average. Its competing phases and elements may have used any of our builds. Put on one zero, their energies agreed within 0.13 meV per atom in nine of ten, but about one magnetic run in fifty ended in another state."}, "notes": ["A learned potential took the relaxation's first steps, and DFT finished it. No distortion of lower symmetry was looked for, except any that an order of spins or orbitals brings, so the crystal may be unstable against one.", "The hull is built from a list of measured and predicted phases of these elements, in the same method. Most of those were relaxed by a learned potential and then loosely by DFT, which in a few left the potential's cell as it was.", "In our tests the cohesive energies of 22 transition metals missed by 0.4 eV per atom on average, and a compound carries its elements' errors in proportion.", "The states at the Fermi level are averaged over about 0.1 eV.", "A label such as Ti1 counts that element's sites, in the structure's order.", "Our list of phases has no other structure of this formula, so none was compared.", "Without a U, r²SCAN can turn an insulating sulfide or selenide with moments into a metal, as r²SCAN did GaV₄S₈ in our tests, though most such metals had no gap in HSE06 either.", "r²SCAN can give a metal moments that are too large, or that the real one lacks, and can choose the wrong order."], "values": {"formation_energy_eV_per_atom": -1.49, "energy_above_hull_meV_per_atom": 2, "cohesive_energy_eV_per_atom": 5.02, "band_gap_eV": 0.0, "states_at_fermi_level_per_eV_per_atom": 0.42, "unenhanced_sommerfeld_coefficient_mJ_per_K2_per_mol_of_atoms": 1.0, "density_g_per_cm3": 3.64, "volume_Å3_per_atom": 17.71, "magnetic_order": "antiferromagnetic", "kind_of_order_is_decided_in_this_method": true, "net_moment_μB_per_formula_unit": 0.0, "dimensions_of_bonding": 3, "is_polar": false, "nearest_neighbours_Å": {"Ti–S": 2.42, "Cr–S": 2.44}, "neighbours": {"Cr": "6 S at 2.44 Å and 2 Ti at 3.02 Å [CrS₆ octahedron]", "Ti1": "6 S at 2.44 Å [TiS₆ octahedron]", "Ti2": "6 S (3 at 2.42 and 3 at 2.48 Å) and 1 Cr at 3.02 Å [TiS₆ octahedron, angles 86 to 92°]", "S": "3 Ti (1 at 2.42, 1 at 2.44 and 1 at 2.48 Å) and 1 Cr at 2.44 Å"}, "shortest_distances_of_other_pairs_Å": {"Ti–Ti": 3.42}, "lowest_mixture_of_other_formulas": [{"formula": "Ti2S3", "space_group": "Cc", "share_of_atoms": 0.75, "formation_energy_eV_per_atom": -1.641, "structure_is_by_analogy": true}, {"formula": "Cr2S3", "space_group": "R-3", "share_of_atoms": 0.25, "formation_energy_eV_per_atom": -1.044, "structure_is_from": "the Materials Project"}], "energy_above_that_mixture_meV_per_atom": 2}, "measured": ["Measured on Cr0.3333TiS2 (alloy): Sommerfeld coefficient 21 mJ/(K²·mol of atoms).", "Measured on CrTi3S6 (phase not stated): saturation moment per atom 0.073 μB (saturation moment, per intercalated metal atom)."], "structure": {"cell": {"a": 5.916, "c": 17.529}, "sites": [["Cr", "3a", 0, 0, 0], ["Ti", "3b", 0, 0, 0.5], ["Ti", "6c", 0, 0, 0.172], ["S", "18f", 0.0029, 0.34, 0.751]], "relaxed_in": "r²SCAN", "before_relaxation": {"source": "a calculated one from the Alexandria database", "space_group": "R-3", "cell": {"a": 5.879, "c": 17.293}, "sites": [["Cr", "3a", 0, 0, 0], ["Ti", "3b", 0, 0, 0.5], ["Ti", "6c", 0, 0, 0.169], ["S", "18f", 0.0016, 0.3376, 0.7483]]}}, "notes_on_the_results": {"notes": ["Through its 6 S, Cr shares faces with 2 Ti, and corners with 12 Ti. Through its 6 S, Ti1 shares edges with 6 Ti, and corners with 6 Cr. Through its 6 S, Ti2 shares a face with 1 Cr, edges with 6 Ti, and corners with 3 Cr.", "The formation energy is relative to antiferromagnetic bcc Cr, ω-Ti (lower in r²SCAN than its usual form) and orthorhombic S₈.", "The relaxed crystal is itself among the listed phases, one from Alexandria."]}, "run_times": {"relaxation_and_ground_state": ["The learned potential PET-OMat, first guess at the structure, which DFT may not use (10 atoms): 9 s on 4 vCPUs (Intel Xeon).", "r²SCAN single point, 4 runs: from 10 s (10 atoms, 4×4×4 k-mesh, spin-polarised) to 15 s (20 atoms, 50 k-points, spin-polarised, light settings) on 4 vCPUs (AMD EPYC), summing to 47 s.", "r²SCAN single point, 12 runs (spin-polarised): from 8 s (10 atoms, 100 k-points, light settings) to 32 s (20 atoms, 200 k-points, light settings) on 16 vCPUs (AMD EPYC), summing to 3.2 min.", "r²SCAN relaxation, 2 runs (spin-polarised): 18 s (10 atoms, 245 k-points, 7 steps) and 32 s (20 atoms, 196 k-points, 5 steps) on 16 vCPUs (AMD EPYC).", "r²SCAN single point with band energies (20 atoms, 324 k-points, bands at 142 k-points, spin-polarised): 80 s on 16 vCPUs (AMD EPYC).", "Together these used 90 vCPU-minutes."]}}